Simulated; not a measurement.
{"formula": "Zr6PdZn", "space_group": "I4/mmm", "property": "relaxed structure and formation energy", "method": {"name": "r²SCAN", "program": "dft", "known_error": "On alloys and other crystals with few anions or none in our tests, it missed measured formation enthalpies by 0.05 eV per atom and volumes by 1.5% on average. Its competing phases and elements may have used any of our builds. Put on one zero, their energies agreed within 0.13 meV per atom in nine of ten, but about one magnetic run in fifty ended in another state."}, "notes": ["A learned potential took the relaxation's first steps, and DFT finished it. No distortion of lower symmetry was looked for, except any that an order of spins or orbitals brings, so the crystal may be unstable against one.", "The hull is built from a list of measured and predicted phases of these elements, in the same method. Most of those were relaxed by a learned potential and then loosely by DFT, which in a few left the potential's cell as it was.", "In our tests the cohesive energies of 22 transition metals missed by 0.4 eV per atom on average, and a compound carries its elements' errors in proportion.", "The states at the Fermi level are averaged over about 0.1 eV.", "A label such as Zr1 counts that element's sites, in the structure's order.", "The formation energy is relative to ω-Zr (lower in r²SCAN than its usual form), fcc Pd (ferromagnetic in r²SCAN, unlike the real metal; the moments lower that metal by about 10 meV per Pd atom) and hcp Zn.", "Our list of phases has no other structure of this formula, so none was compared."], "values": {"formation_energy_eV_per_atom": -0.239, "energy_above_hull_meV_per_atom": 31, "cohesive_energy_eV_per_atom": 5.2, "band_gap_eV": 0.0, "states_at_fermi_level_per_eV_per_atom": 0.59, "unenhanced_sommerfeld_coefficient_mJ_per_K2_per_mol_of_atoms": 1.4, "density_g_per_cm3": 7.14, "volume_Å3_per_atom": 20.9, "magnetic_order": "none", "dimensions_of_bonding": 3, "is_polar": false, "nearest_neighbours_Å": {"Zr–Pd": 2.93, "Zr–Zn": 2.93, "Zr–Zr": 3.18}, "neighbours": {"Zr1": "12 Zr (8 at 3.18 and 4 at 3.19 Å) [cuboctahedron]", "Zr2": "2 Pd at 2.93 Å, 2 Zn at 2.93 Å and 9 Zr (4 at 3.18, 4 at 3.19 and 1 at 3.73 Å)", "Pd": "8 Zr at 2.93 Å and 4 Zn at 3.19 Å [cuboctahedron]", "Zn": "8 Zr at 2.93 Å and 4 Pd at 3.19 Å [cuboctahedron]"}, "lowest_mixture_of_other_formulas": [{"formula": "Zr4PdZn", "space_group": "P4/mmm", "share_of_atoms": 0.75, "formation_energy_eV_per_atom": -0.359, "structure_is_by_analogy": true}, {"formula": "Zr", "share_of_atoms": 0.25}], "energy_above_that_mixture_meV_per_atom": 31}, "structure": {"cell": {"a": 4.512, "c": 16.43}, "sites": [["Zr", "4e", 0, 0, 0.2501], ["Zr", "8g", 0, 0.5, 0.1136], ["Pd", "2a", 0, 0, 0], ["Zn", "2b", 0, 0, 0.5]], "relaxed_in": "r²SCAN", "before_relaxation": {"source": "a calculated one from the Alexandria database", "space_group": "I4/mmm", "cell": {"a": 4.533, "c": 16.413}, "sites": [["Zr", "4e", 0, 0, 0.2502], ["Zr", "8g", 0, 0.5, 0.1146], ["Pd", "2a", 0, 0, 0], ["Zn", "2b", 0, 0, 0.5]]}}, "notes_on_the_results": {"notes": ["The relaxed crystal is itself among the listed phases, one from Alexandria.", "No lower state came from starting with parallel or opposed spins."]}, "run_times": {"relaxation_and_ground_state": ["The learned potential PET-MAD, first guess at the structure, which DFT may not use (8 atoms): 15 s on 4 vCPUs (Intel Xeon).", "r²SCAN single point, 12 runs: from 5 s (8 atoms, 75 k-points, spin-polarised) to 37 s (16 atoms, 128 k-points, spin-polarised, light settings) on 4 vCPUs, summing to 3.0 min.", "r²SCAN relaxation (8 atoms, 243 k-points, 5 steps): 14 s on 4 vCPUs (Intel Xeon 6975P-C).", "r²SCAN single point with band energies (8 atoms, 288 k-points, bands at 157 k-points): 11 s on 4 vCPUs (Intel Xeon 6975P-C).", "Together these used 15 vCPU-minutes."]}}